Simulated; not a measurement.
{"film": "amorphous Na₂Si₂O₅", "guest": "Cd", "method": "Plane-wave PAW DFT in our DFT code, at Γ, in fixed periodic cells with one added atom of the guest. Many starts were proposed by a learned potential, and r²SCAN found every structure here, with a cutoff of 330 eV, coarse grids and a held total spin. Energies are single points at those structures, with a free spin and the program's search for lower electronic states, in r²SCAN, r²SCAN+rVV10 and PBEsol at 570 eV, and in HSE06 and DD-PBE0 at 510 eV. (The cutoffs are smooth, and the program's warnings quote their upper ends, 10% higher.) Another method may prefer another site, spin or path than r²SCAN's. DD-PBE0 is PBE0 with 1/ε∞ of exact exchange, here 0.44. A full shell with a wide gap was tested for a magnetic state only in r²SCAN. There is no spin–orbit coupling, and no thermal or zero-point term. A cell's highest filled and lowest empty Kohn–Sham levels are given where they lie at the guest, shifted for its images, which can put them outside the gap.", "cells": "The film is modelled by 6 periodic cells, with no surface, which were chosen from 8 for a low energy, a wide gap and few dangling bonds. First the learned potential PET-MAD-S 1.6 quenched them from the melt at a median rate of about 70 K/ps, with springs to keep hot anions from pairing. r²SCAN, in an earlier build of our DFT code, then aged each by keeping whichever of over 100 local disturbances lowered it, and r²SCAN+rVV10 relaxed it to zero stress. This record uses 2 of them.", "check_against_measurements": "We found no measured energy of solution or charge level to check these against. Ten ions' bonds in silica, two silicate glasses and As₂Se₃ were a mean of 3.7% from those in X-ray absorption, and mostly too long, which missed our mark of 3%. The measured ions have compensating charges nearby, which these lack, and six are in a glass of another composition.", "known_errors": "Cells scatter by a median 0.14 eV, and in 10 trials another seed's first search moved the stablest energy by a mean of 0.15 eV (each about 6% of a typical one), and at worst by 0.65 eV. In cells four times as large, 9 energies at charge +1 moved by a mean of 0.02 eV (about 1%), 16 at +2 by 0.10 eV (2%), and 10 at higher charges by 0.25 eV (5%), and at worst by 0.53 eV. About a tenth of charged sites have a potential that is centred away from the guest, and can be further off. VASP's r²SCAN, at the same structures, differed from 21 energies of solution by a mean of 0.04 eV (1.5%). A search twice as hard found a site over 0.1 eV lower for 16 of 81 charges, and ended that much higher for 3. Real films have rarer and deeper sites, and other defects, than a few small cells do, and their density may differ.", "film_alone": {"atoms_in_a_cell": {"Na": 24, "O": 60, "Si": 24}, "density_g_per_cm3": 2.49, "r²SCAN_permittivity_at_Γ_as_a_median_of_three_cells": {"static": 5.92, "optical": 2.27}, "gap_at_Γ_eV": {"r²SCAN": 4.28, "r²SCAN+rVV10": 4.16, "PBEsol": 3.69, "HSE06": 5.36, "DD-PBE0": 8.0}}, "definitions": "An energy of solution is that of moving one atom from its own crystal (hcp Cd, relaxed in each semilocal method on a dense mesh), or from the vacuum, to the lowest site found in a cell. Any electrons go to or from the middle of that method's gap. A real contact sets another Fermi level, and each eV higher adds the charge × 1 eV, so a negative energy needn't mean that the metal dissolves. A charge is the whole cell's, and needn't be the guest's oxidation state. Its images are corrected by Kumagai and Oba's scheme. Charges from 0 to +2 were tried. A learned potential relaxed over 100 starts in a cell, in its voids and its bonds, and at each charge r²SCAN relaxed the lowest few and some others. In cell 1 r²SCAN also started from low sites found there for Pt, Ag and Au. In cell 2 r²SCAN also started from low sites found there for Mn, Ti and In. The guest replaces no atom, so a slow reaction with the film could end lower. A charge has values only if r²SCAN leaves no loose electron, hole or spin in the film in at least half of the cells, though the film's own bonds may take up or give a pair of electrons. A level under 0 or over the gap lies in a band. Two of the film's atoms count as bonded up to 0.33 Å over their covalent radii's sum, unless both are Si, Ge, B or P and they share two or more N, O or C neighbours. A bond is listed as broken or made only if their distance also changes by over 0.5 Å, and a metal's contacts with metals, Si or Ge aren't listed.", "stablest_charge_at_mid-gap": {"r²SCAN": "+2", "r²SCAN+rVV10": "+2", "PBEsol": "+2", "HSE06": "+2", "DD-PBE0": "+2"}, "its_mean_energy_of_solution_eV": {"from_its_crystal": {"r²SCAN": 0.29, "r²SCAN+rVV10": 0.11, "PBEsol": 0.48}, "from_the_free_atom": {"r²SCAN": -0.78, "r²SCAN+rVV10": -1.23, "PBEsol": -0.72, "HSE06": -0.99, "DD-PBE0": -1.9}}, "mean_charge_levels_over_the_valence_edge_eV": {"r²SCAN": {"+2/0": 2.67}, "r²SCAN+rVV10": {"+2/0": 2.65}, "PBEsol": {"+2/0": 2.34}, "HSE06": {"+2/0": 3.55}, "DD-PBE0": {"+2/0": 5.31}}, "methods_agree_on": {"the_stablest_charge": true, "the_sign_from_its_crystal": true, "the_sign_from_the_free_atom": true}, "by_charge": {"0": {"mean_from_its_crystal_eV": {"r²SCAN": 1.36, "r²SCAN+rVV10": 1.25, "PBEsol": 1.47}, "mean_from_the_free_atom_eV": {"r²SCAN": 0.29, "r²SCAN+rVV10": -0.08, "PBEsol": 0.27, "HSE06": 0.74, "DD-PBE0": 0.73}, "r²SCAN_lowest_sites": {"cell 1": {"from_its_crystal_eV": 1.38, "film's_bonds_changed": {"broken": {"Na–O": 3}, "made": {"Na–O": 5}}, "neighbours_Å": "O 2.43, Na 3.08, Na 3.14, Na 3.20, Na 3.23, Na 3.44", "guest's_Bader_charge_e": 0.07, "cell's_moment_μB": 0, "highest_filled_level": {"over_the_film's_valence_edge_eV": 1.75, "share_on_the_guest": 0.51}, "atoms_within_3.6_Å_of_the_guest_xyz": "O -0.19 -2.20 -1.03; O -2.05 -0.62 -2.02; Na 2.43 -1.87 -0.29; Na -0.77 -0.31 3.03; Na -1.64 -2.61 0.75; Na -0.43 1.34 -2.87; O 0.05 2.89 -1.38; Na -2.19 1.85 1.49; O -2.66 -0.66 1.72; O 1.29 2.80 1.07; Si -1.36 -2.17 -2.12; Na 3.00 1.65 -0.35; O 3.32 -0.13 0.92; O -0.47 1.90 2.95; O 1.07 -0.30 -3.40"}, "cell 2": {"from_its_crystal_eV": 1.33, "film's_bonds_changed": {"broken": {"Na–O": 1}}, "neighbours_Å": "Na 3.04, Na 3.20, Na 3.31", "guest's_Bader_charge_e": 0.1, "cell's_moment_μB": 0, "highest_filled_level": {"over_the_film's_valence_edge_eV": 1.45, "share_on_the_guest": 0.57}, "atoms_within_3.6_Å_of_the_guest_xyz": "O -1.29 1.26 2.37; O 1.97 0.07 -2.24; Na -1.79 -0.13 -2.45; O 2.71 -0.21 1.43; Na 2.19 1.98 -1.24; O -1.00 -3.06 0.38; Na 0.55 0.02 3.26; O -1.36 2.03 -2.39; Na -0.65 3.18 1.47"}}}, "+1": {"mean_from_its_crystal_eV": {"r²SCAN": 1.13, "r²SCAN+rVV10": 0.97, "PBEsol": 1.36}, "mean_from_the_free_atom_eV": {"r²SCAN": 0.06, "r²SCAN+rVV10": -0.36, "PBEsol": 0.16, "HSE06": 0.25, "DD-PBE0": -0.28}, "r²SCAN_lowest_sites": {"cell 1": {"from_its_crystal_eV": 1.16, "charge_correction_in_that_eV": 0.22, "film's_bonds_changed": {"broken": {"Na–O": 13, "Si–O": 1}, "made": {"Na–O": 10, "Si–O": 1}}, "neighbours_Å": "O 2.31, O 2.33, O 2.36, O 2.36", "guest's_Bader_charge_e": 0.74, "cell's_moment_μB": 1.0, "guest's_Hirshfeld_moment_μB": 0.47, "highest_filled_level": {"over_the_film's_valence_edge_eV": 1.86, "share_on_the_guest": 0.44}, "lowest_empty_level": {"over_the_film's_valence_edge_eV": 2.99, "share_on_the_guest": 0.34}, "atoms_within_3.6_Å_of_the_guest_xyz": "O -0.55 -0.88 -2.06; O 0.14 -2.26 0.54; O 0.32 2.33 0.12; O 2.36 -0.10 -0.14; Na -0.71 -1.60 2.57; Si 0.79 -1.10 -2.86; O -0.62 2.05 -2.38; Na -1.39 -2.73 -1.06; Si -0.36 3.06 -1.09; O 1.90 0.12 -2.76; Si 3.00 0.22 -1.54; Na -0.45 2.49 2.28; Na 2.64 1.66 1.43"}, "cell 2": {"from_its_crystal_eV": 1.11, "charge_correction_in_that_eV": 0.2, "film's_bonds_changed": {"broken": {"Na–O": 7}, "made": {"Na–O": 7}}, "neighbours_Å": "O 2.16, O 2.20, O 2.40, Na 3.17, Na 3.21", "guest's_Bader_charge_e": 0.72, "cell's_moment_μB": 1.0, "guest's_Hirshfeld_moment_μB": 0.5, "highest_filled_level": {"over_the_film's_valence_edge_eV": 1.61, "share_on_the_guest": 0.45}, "lowest_empty_level": {"over_the_film's_valence_edge_eV": 2.87, "share_on_the_guest": 0.35}, "atoms_within_3.6_Å_of_the_guest_xyz": "O 0.30 -1.68 -1.32; O 0.65 1.94 -0.79; O 2.06 0.09 1.23; O -2.81 -0.34 -1.27; Na -1.93 1.18 2.22; Na -2.73 -1.53 0.70; Si 2.21 2.04 -1.18; Si 1.94 -0.90 2.45; O 2.81 0.56 -1.69; Na 1.61 2.49 1.59; O 1.42 -2.38 2.02; Si 0.18 -1.96 -2.87"}}}, "+2": {"mean_from_its_crystal_eV": {"r²SCAN": 0.29, "r²SCAN+rVV10": 0.11, "PBEsol": 0.48}, "mean_from_the_free_atom_eV": {"r²SCAN": -0.78, "r²SCAN+rVV10": -1.23, "PBEsol": -0.72, "HSE06": -0.99, "DD-PBE0": -1.9}, "r²SCAN_lowest_sites": {"cell 1": {"from_its_crystal_eV": 0.39, "charge_correction_in_that_eV": 0.87, "film's_bonds_changed": {"broken": {"Na–O": 20, "Si–O": 1}, "made": {"Na–O": 21, "Si–O": 1}}, "neighbours_Å": "O 2.17, O 2.20, O 2.25, O 2.31, O 2.59, Na 3.15", "guest's_Bader_charge_e": 1.33, "cell's_moment_μB": 0, "highest_filled_level": {"over_the_film's_valence_edge_eV": -0.79, "share_on_the_guest": 0.08}, "atoms_within_3.6_Å_of_the_guest_xyz": "O -0.34 2.03 -0.68; O 2.14 0.48 -0.21; O -0.07 -2.25 0.04; O -2.21 -0.11 -0.66; O -1.63 0.42 1.96; Si -2.75 0.31 0.79; Na 0.53 0.54 3.06; Si 0.11 2.45 -2.15; Si 2.57 1.86 -0.90; Na 1.50 -2.60 -1.50; Na -2.16 -2.34 -1.07; Si 0.03 -3.28 1.24; O 1.74 2.09 -2.35"}, "cell 2": {"from_its_crystal_eV": 0.19, "charge_correction_in_that_eV": 0.73, "film's_bonds_changed": {"broken": {"Na–O": 31, "Si–O": 1}, "made": {"Na–O": 31, "Si–O": 1}}, "neighbours_Å": "O 2.17, O 2.20, O 2.21, O 2.29, O 2.42", "guest's_Bader_charge_e": 1.33, "cell's_moment_μB": 0, "atoms_within_3.6_Å_of_the_guest_xyz": "O 0.50 1.91 0.89; O 1.45 -1.01 1.31; O -2.21 0.13 -0.03; O 0.43 0.05 -2.25; O -0.38 -2.15 -1.04; Si 0.06 -1.51 -2.44; Na -2.12 -2.20 0.40; Si 1.61 2.74 0.10; Na 1.87 -2.69 -0.45; Na -0.80 1.92 -2.62; O 1.19 2.86 -1.51; Na -2.49 0.47 2.37; Na 3.39 0.14 0.77; Si 1.37 -1.67 2.74; Si -3.41 0.52 -0.98"}}}}, "run_times": ["the guest's starting places, by geometry alone, 2 runs: 10 to 12 s each on 4 vCPUs (AMD EPYC 9755).", "relaxations with a learned potential, and not DFT, 12 runs (109 atoms): 8 to 37 s each on one shared H100.", "relaxations at each charge, in r²SCAN at the searches' cutoff, in our DFT code, 2 runs (109 atoms): 64 to 68 s each on one H100.", "relaxations at each charge, in r²SCAN at the searches' cutoff, in our DFT code, 7 runs (109 atoms): 109 to 366 s each on 4 vCPUs (AMD EPYC 9755).", "relaxations of the film with the guest taken out, in r²SCAN at the searches' cutoff, in our DFT code, 4 runs (108 atoms): 218 to 321 s each on 4 vCPUs (AMD EPYC 9755).", "single points in r²SCAN, with the search for lower states, in our DFT code, 4 runs (108 atoms): 101 to 174 s each on 8 vCPUs (AMD EPYC 9755).", "single points in r²SCAN, then r²SCAN+rVV10, then PBEsol, with the search for lower states, in our DFT code, 8 runs (108 to 109 atoms): 43 to 222 s each on 8 vCPUs (AMD EPYC, AMD EPYC 9755).", "single points in HSE06, then DD-PBE0, with the search for lower states, in our DFT code, 2 runs (108 atoms): 13 to 14 s each on one H200.", "single points in HSE06, then DD-PBE0, with the search for lower states, in our DFT code, 6 runs (109 atoms): 17 to 32 s each on one H100.", "the free atom in r²SCAN, in our DFT code (1 atoms): 21 s on 8 vCPUs (AMD EPYC).", "the free atom in r²SCAN+rVV10, in our DFT code (1 atoms): 33 s on 8 vCPUs (AMD EPYC).", "the free atom in PBEsol, in our DFT code (1 atoms): 8 s on 8 vCPUs (AMD EPYC).", "the free atom in HSE06, in our DFT code (1 atoms): 29 s on 8 vCPUs (AMD EPYC).", "the free atom in DD-PBE0, in our DFT code (1 atoms): 29 s on 8 vCPUs (AMD EPYC).", "the guest's own crystal, relaxed in r²SCAN, in our DFT code (2 atoms): 21 s on 8 vCPUs (AMD EPYC).", "the guest's own crystal, relaxed in r²SCAN+rVV10, in our DFT code (2 atoms): 26 s on 8 vCPUs (AMD EPYC).", "the guest's own crystal, relaxed in PBEsol, in our DFT code (2 atoms): 16 s on 8 vCPUs (AMD EPYC)."]}